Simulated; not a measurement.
{"formula": "Sr2CdRuO6", "space_group": "C2/m", "property": "magnetic ground state among collinear orders", "method": {"name": "r²SCAN", "program": "dft", "known_error": "On oxides and halides that come out as metals without a U in our tests, it told rightly whether a magnet has a net moment or is an antiferromagnet in 25 of 44, and gave moments to 32 of 38 that have no magnetic order. Its competing phases and elements may have used any of our builds. Put on one zero, their energies agreed within 0.13 meV per atom in nine of ten, but about one magnetic run in fifty ended in another state."}, "notes": ["The moments are spins alone, and a site's is that within a sphere whose radius is about 0.4 of its atom's shortest bond. That holds only a third to three quarters of a 4d or 5d ion's spin.", "A label such as O1 counts that element's sites, in the structure's order.", "The polarisation is averaged over about 0.1 eV.", "Without a U, r²SCAN can turn an insulating oxide or halide with moments into a metal.", "r²SCAN can give a metal moments that are too large, or that the real one lacks, and can choose the wrong order."], "caution": "Some of these results are doubtful; see the notes after them.", "structure": {"cell": {"a": 9.847, "b": 5.693, "c": 5.828, "beta": 124.69}, "sites": [["Sr", "4i", 0.2472, 0, 0.7364], ["Cd", "2a", 0, 0, 0], ["Ru", "2d", 0, 0.5, 0.5], ["O", "4i", 0.2744, 0, 0.1875], ["O", "8j", 0.0505, 0.2642, 0.3238]], "relaxed_in": "r²SCAN", "starting_structure": "a calculated one from the Alexandria database"}, "values": {"magnetic_order": "ferromagnetic", "kind_of_order_is_decided_in_this_method": true, "net_moment_μB_per_formula_unit": 2.0, "magnetisation_T": 0.17, "site_moments_μB": {"Ru": 1.09, "O1": 0.07, "O2": 0.06}, "spin_polarisation_at_fermi_level_percent": 100, "whole_band_gap_of_the_insulating_spin_eV": 1.45, "list_of_orders": [{"order": "parallel spins", "energy_meV_per_magnetic_atom": 0}, {"order": "spins opposed in 1/3 of the Ru–Ru pairs at 5.69 Å, none at 5.80 Å and half at 5.83 Å", "energy_meV_per_magnetic_atom": 10.1}, {"order": "spins opposed in 2/3 of the Ru–Ru pairs at 5.69 Å, none at 5.80 Å and all at 5.83 Å", "energy_meV_per_magnetic_atom": 17.7}, {"order": "spins opposed in none of the Ru–Ru pairs at 5.69 Å, all at 5.80 Å and all at 5.83 Å", "energy_meV_per_magnetic_atom": 23}]}, "ground_state": {"method": "r²SCAN", "program": "dft", "energy_above_hull_meV_per_atom": 21}, "notes_on_the_results": {"notes": ["By their coarse meshes of k-points, the list's energies can be several meV off.", "This is the lowest state found from eight collinear starts. The list's distances and energies, per Ru, are from rougher runs with fewer k-points, on the structure relaxed from parallel spins. With the two compared states relaxed and with the full k-points, the best other state of short period (spins opposed in 2/3 of the pairs at 5.69 Å, none at 5.80 Å and all at 5.83 Å) lies 15.6 meV per Ru higher. An order that turns over less often, as with two layers up and two down, or unevenly, as with one spin in four, lies closer to parallel spins, at +8.9 meV per Ru with the full k-points, but isn't counted as the best other state. The list leaves out further states, from +32 up.", "It is a half-metal, with its gap in the minority spin.", "The ground state leaves out spin–orbit coupling, which is strong on Ru, and can change or remove the moments, and with them the order and any gap."]}}